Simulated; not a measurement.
{"formula": "Na5InO4", "space_group": "Pmmn", "property": "elastic stiffness", "method": {"name": "r²SCAN, from the stresses under strains of about 1% with the atoms relaxed, at 0 K", "program": "dft", "known_error": "In our tests of r²SCAN on semiconductors and insulators without moments, the bulk modulus was typically 6% from the measured one (167 crystals), and the shear modulus 4%, mostly too high (57)."}, "notes": ["The constants are the independent ones, in Voigt's notation, with x along a and y in the plane of a and b.", "The first three moduli are a polycrystal's, as Hill's means of Reuss's and Voigt's bounds, and they give the sound speeds and the Debye temperature. The hydrostatic bulk modulus is a single crystal's, in the limit of zero pressure. The minimum conductivity is Cahill's estimate of what vibrations alone would carry in the same solid fully disordered, at high temperature, and isn't the crystal's.", "An elastically stable crystal can still have unstable vibrations.", "The remaining notes are on the crystal's structure and ground state.", "A real form can lie above another if it is made at high pressure or temperature. DFT can also misrank two forms, as r²SCAN puts rutile above anatase, and hcp Co above bcc.", "The gap of an oxide of Zn, Cd, In or tetravalent Sn in r²SCAN is often half the real one."], "values": {"bulk_modulus_GPa": 55.7, "shear_modulus_GPa": 24.2, "young_modulus_GPa": 63.4, "poisson_ratio": 0.31, "elastically_stable": true, "elastic_constants_GPa": {"C11": 90.2, "C12": 33.6, "C13": 42.9, "C22": 96.7, "C23": 35.8, "C33": 89.5, "C44": 37.6, "C55": 17.7, "C66": 16.8}, "density_g_per_cm3": 3.21, "hydrostatic_bulk_modulus_GPa": 55.7, "bulk_modulus_bounds_GPa": [55.7, 55.7], "shear_modulus_bounds_GPa": [23.0, 25.4], "universal_anisotropy_index": 0.51, "bulk_over_shear_modulus": 2.3, "young_moduli_along_x_y_z_GPa": [66.4, 78.5, 64.4], "linear_compressibilities_along_x_y_z_per_TPa": [6.04, 6.08, 5.85], "longitudinal_sound_speed_km_per_s": 5.23, "transverse_sound_speed_km_per_s": 2.75, "mean_sound_speed_km_per_s": 3.07, "debye_temperature_K": 369, "minimum_lattice_thermal_conductivity_W_per_m_K": 0.97}, "structure": {"origin_choice": 2, "cell": {"a": 7.365, "b": 7.573, "c": 5.453}, "sites": [["Na", "2a", 0.25, 0.25, 0.1967], ["Na", "8g", 0.0101, 0.5554, 0.2557], ["In", "2b", 0.25, 0.75, 0.7794], ["O", "4e", 0.25, 0.5166, 0.9828], ["O", "4f", 0.5119, 0.25, 0.4216]], "relaxed_in": "r²SCAN", "starting_structure": "a calculated one from the Materials Project"}, "ground_state": {"method": "r²SCAN", "program": "dft", "energy_above_hull_meV_per_atom": 6, "magnetic_order": "none"}, "notes_on_the_results": {"notes": ["The remaining notes are on the crystal's structure and ground state.", "The crystal lies 6 meV per atom above another structure of this formula, one from the Materials Project in space group Pbca."]}, "run_times": {"this_property": ["r²SCAN relaxation in a fixed cell for the elastic constants, 7 runs (20 atoms, 72 k-points): from 10 s (1 step) to 15 s (4 steps) on 16 vCPUs (AMD EPYC), summing to 97 s."]}}